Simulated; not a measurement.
{"formula": "CaAg2CoF6", "space_group": "P2_1/c", "property": "effective masses", "method": {"name": "r²SCAN+U without spin–orbit coupling or phonons, as the bare bands' conductivity masses, averaged over each edge's carriers at 300 K", "program": "The DFT code and BoltzTraP2 26.3.1"}, "notes": ["A carrier's mass is the harmonic mean over directions.", "The distance to the next band is the least at one k-point, among the states within 0.1 eV of the edge.", "A density-of-states mass is that of one band with both spins which would hold as many carriers.", "Spin–orbit coupling splits a degenerate valence top, and can make the holes' density-of-states mass lighter.", "The moments are held in their order, which a real crystal may have lost at 300 K. Another order, even of nearly the same energy, can halve or double a heavy mass.", "Values are capped at 50 mₑ. A heavier mass is only rough, and the interpolation's noise can make it far too light.", "These masses can depend strongly on the U, and with the same U two codes differed by a quarter in one of our tests. Real carriers in such a crystal may hop as small polarons, which are left out.", "Coordinates of k are in the reciprocal axes of the conventional cell.", "The remaining notes are on the crystal's structure and ground state.", "In our tests on five chlorides and bromides, the gap in r²SCAN with a U was up to 1.5 eV too narrow. We have tested no fluoride, whose gap may be several eV too narrow.", "r²SCAN+U can choose the wrong magnetic order, or give one to a crystal that really has none."], "caution": "Some of these results are doubtful; see the notes after them.", "values": {"electron_mass_mₑ": 0.52, "electron_masses_by_direction_mₑ": {"at 9° from the normal to the ab plane": 0.53, "across that direction": 0.51}, "electron_density_of_states_mass_mₑ": 0.34, "effective_density_of_conduction_states_at_300_K_per_cm3": 5e+18, "conduction_bottom_at": "Γ", "distance_to_the_next_conduction_band_of_its_spin_eV": 1.7, "distance_to_the_conduction_bottom_of_the_other_spin_eV": 0.06, "hole_mass_mₑ": 48, "hole_masses_by_direction_mₑ": {"at 8° from a": 30, "along b": "over 50", "at 8° from the normal to the ab plane": "over 50"}, "hole_density_of_states_mass_mₑ": 20, "effective_density_of_valence_states_at_300_K_per_cm3": 2.3e+21, "valence_top_at": "zone-boundary point k = (0, 0.5, 0.5)", "distance_to_the_next_valence_band_of_its_spin_eV": 0.0, "distance_to_the_valence_top_of_the_other_spin_eV": 0.36}, "structure": {"cell": {"a": 5.751, "b": 5.867, "c": 9.953, "beta": 124.86}, "sites": [["Ag", "4e", 0.2677, 0.0496, 0.751], ["Ca", "2a", 0, 0, 0], ["Co", "2d", 0.5, 0, 0.5], ["F", "4e", 0.1528, 0.0417, 0.263], ["F", "4e", 0.2765, 0.6956, 0.0585], ["F", "4e", 0.3673, 0.2187, 0.0594]], "relaxed_in": "r²SCAN+U (U = 2.3 eV on Co)", "starting_structure": "a calculated one from the Alexandria database"}, "ground_state": {"method": "r²SCAN+U", "program": "dft", "energy_above_hull_meV_per_atom": 36, "magnetic_order": "ferromagnetic", "kind_of_order_is_decided_in_this_method": false}, "notes_on_the_results": {"notes": ["Holes, whose edge lies at the zone-boundary point k = (0, 0.5, 0.5): 29.7 mₑ at 8° from a, 62 along b and 77 at 8° from the normal to the ab plane, with a harmonic mean of 47.9. Their density-of-states mass, that of one band with both spins which would hold as many carriers as all their valleys do, is 20.3 mₑ. Two bands of one spin meet at the edge, to within 5 meV. The other spin's edge lies about 0.36 eV lower.", "HSE06 puts the valence top at zone-boundary point k = (0.5, 0, 0), so the holes' masses may differ from these.", "A check of the slopes at some points suggests that the interpolation makes the holes about 8% too heavy.", "The remaining notes are on the crystal's structure and ground state.", "The magnetic order is undecided, since the lowest states are too close to rank with confidence."], "on_the_method": {"known_error": "We have no test on magnets or on bands as narrow as its holes', whose masses depend strongly on the functional and the U, and whose real carriers often hop as small polarons."}}, "run_times": {"this_property": ["r²SCAN+U single point with band energies, 5 runs (20 atoms, 150 k-points, spin-polarised): from 35 s (bands at 63 k-points) to 62 s (bands at 320 k-points) on 16 vCPUs (AMD EPYC), summing to 4.2 min.", "BoltzTraP2, band interpolation and Boltzmann transport (20 atoms, 12 bands, 327 irreducible k-points): 10 s on 4 vCPUs (AMD EPYC).", "Together these used 68 vCPU-minutes."]}}